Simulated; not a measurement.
{"formula": "Y3TaO7", "space_group": "Cmcm", "property": "band gap under pressure", "method": {"name": "r²SCAN, from cells of slightly less and more volume with the shape and atoms relaxed, at 0 K", "program": "dft", "known_error": "In our tests of r²SCAN on nine mostly stiff crystals without moments, the gap's dE/d ln V was on average 1.0 eV from the measured one and its dE/dP 7 meV per GPa, though a soft crystal's error per GPa can be many times that."}, "notes": ["The slopes leave out spin–orbit coupling, which can change them.", "The remaining notes are on the crystal's structure and ground state.", "In a wide-gap oxide of Ti, V, Nb, Ta, Mo or W, the gap in r²SCAN is typically 0 to 15% below the measured edge of absorption, by our tests.", "With spin–orbit coupling a gap in r²SCAN is usually too narrow, so it needn't be nearer the real one than the gap without."], "caution": "Some of these results are doubtful; see the notes after them.", "structure": {"cell": {"a": 7.405, "b": 10.488, "c": 7.466}, "sites": [["Y", "4a", 0, 0, 0], ["Y", "8g", 0.2329, 0.267, 0.25], ["Ta", "4b", 0, 0.5, 0], ["O", "4c", 0, 0.1379, 0.25], ["O", "4c", 0, 0.4342, 0.25], ["O", "4c", 0, 0.8709, 0.25], ["O", "16h", 0.1968, 0.3754, 0.532]], "relaxed_in": "r²SCAN", "starting_structure": "a calculated one from the Materials Project"}, "values": {"gap_slope_with_pressure_meV_per_GPa": -0.5, "gap_slope_with_log_volume_eV": 0.09, "least_direct_gap_slope_with_log_volume_eV": 1.22, "hydrostatic_bulk_modulus_GPa": 172}, "ground_state": {"method": "r²SCAN", "program": "dft", "energy_above_hull_meV_per_atom": 0, "band_gap_eV": 4.06, "band_gap_with_spin_orbit_eV": 3.95, "magnetic_order": "none"}, "notes_on_the_results": {"notes": ["With 2% less and more volume (steps of 0.02 in ln V), and the shape and atoms relaxed, the pressure changes by +3.59 and −3.28 GPa, which is a bulk modulus of 172 GPa. Each 1% of volume changes a by 0.42%, b by 0.32% and c by 0.26%.", "The r²SCAN gap changes by −3 meV when squeezed and by +1 meV when stretched, so dE/d ln V is 0.09 eV and dE/dP is −0.5 meV per GPa. The two sides differ, so that slope is rough.", "The least direct gap changes by −24 meV when squeezed and by +25 meV when stretched, so its dE/d ln V is 1.22 eV and its dE/dP is −7.1 meV per GPa.", "A slope of under 1 eV in the volume is within the method's error, so even its sign is unsure."]}, "run_times": {"this_property": ["r²SCAN relaxation in a fixed cell, 6 runs (22 atoms, 128 k-points): from 15 s (3 steps) to 49 s (2 steps) on 16 vCPUs, summing to 2.8 min.", "r²SCAN single point with band energies, 3 runs (22 atoms, 36 k-points, bands at 36 k-points): 5 to 8 s each on 16 vCPUs (AMD EPYC), summing to 19 s.", "Together these used 49 vCPU-minutes."]}}